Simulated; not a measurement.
{"formula": "In4SiS4", "space_group": "Cc", "property": "electric field gradients and quadrupole couplings", "method": {"name": "r²SCAN+rVV10", "program": "dft", "known_error": "In our tests on 74 crystals, 83 quadrupole couplings of various elements lay typically 10% from the measured ones, and within 25% four times in five, though small ones can be far off."}, "notes": ["The gradients are for atoms at rest. Vzz is the tensor's principal value of largest size. A coupling is the size of eQVzz/h, for the isotope's tabulated quadrupole moment Q (Stone, IAEA, INDC(NDS)-0833, 2021). A site's number counts its element's sites in the structure's order.", "Spin–orbit coupling is left out, which can move the gradients at and beside In. In our tests it moved some heavy elements' by next to nothing, and Bi's in Bi₂Se₃ by over half."], "caution": "Some of these results are doubtful; see the notes after them.", "values": {"sites": {"In1": {"Vzz_1e21_V_per_m2": -5.67, "asymmetry": 0.58, "Vzz_axis": "at 24° to its shortest bond (to S)", "isotope": "115In", "quadrupole_coupling_size_MHz": 106, "highest_NQR_line_MHz": 17.2}, "In2": {"Vzz_1e21_V_per_m2": -14.2, "asymmetry": 0.82, "Vzz_axis": "at 69° to its shortest bond (to S)", "isotope": "115In", "quadrupole_coupling_size_MHz": 266, "highest_NQR_line_MHz": 41.8}, "In3": {"Vzz_1e21_V_per_m2": -14.8, "asymmetry": 0.09, "Vzz_axis": "at 37° to its shortest bond (to S)", "isotope": "115In", "quadrupole_coupling_size_MHz": 277, "highest_NQR_line_MHz": 46.1}, "In4": {"Vzz_1e21_V_per_m2": -5.18, "asymmetry": 0.95, "Vzz_axis": "at 18° to its shortest bond (to S)", "isotope": "115In", "quadrupole_coupling_size_MHz": 96.6, "highest_NQR_line_MHz": 14.8}, "Si": {"Vzz_1e21_V_per_m2": -0.62, "asymmetry": 0.43}, "S1": {"Vzz_1e21_V_per_m2": 7.51, "asymmetry": 0.39, "isotope": "33S", "quadrupole_coupling_size_MHz": 12.6, "highest_NQR_line_MHz": 6.46}, "S2": {"Vzz_1e21_V_per_m2": 6.59, "asymmetry": 0.11, "isotope": "33S", "quadrupole_coupling_size_MHz": 11.1, "highest_NQR_line_MHz": 5.54}, "S3": {"Vzz_1e21_V_per_m2": 7.44, "asymmetry": 0.88, "isotope": "33S", "quadrupole_coupling_size_MHz": 12.5, "highest_NQR_line_MHz": 7.01}, "S4": {"Vzz_1e21_V_per_m2": 7.45, "asymmetry": 0.63, "isotope": "33S", "quadrupole_coupling_size_MHz": 12.5, "highest_NQR_line_MHz": 6.65}}}, "structure": {"cell": {"a": 13.619, "b": 10.829, "c": 6.843, "beta": 115.15}, "sites": [["In", "4a", 0, 0.1101, 0], ["In", "4a", 0.1755, 0.3877, 0.2787], ["In", "4a", 0.0449, 0.3902, 0.5886], ["In", "4a", 0.2329, 0.1072, 0.4587], ["Si", "4a", 0.3114, 0.2576, 0.9741], ["S", "4a", 0.1522, 0.19, 0.7898], ["S", "4a", 0.3097, 0.4426, 0.0816], ["S", "4a", 0.4018, 0.2462, 0.7841], ["S", "4a", 0.3974, 0.1483, 0.2538]], "relaxed_in": "r²SCAN+rVV10", "starting_structure": "a guess, made by putting other elements into another crystal's structure, and relaxing or resizing it with learned potentials"}, "ground_state": {"method": "r²SCAN+rVV10", "program": "dft", "energy_above_hull_meV_per_atom": 93, "magnetic_order": "none"}, "notes_on_the_results": {"notes": ["By Löwdin's projections, In1's p orbital along the axis of Vzz holds 0.40 electrons, and the two across it 0.31 each on average; In2's p orbital along the axis of Vzz holds 0.67 electrons, and the two across it 0.41 each on average; In3's p orbital along the axis of Vzz holds 0.61 electrons, and the two across it 0.42 each on average. These counts move charge from anions to cations, so they compare only between sites with like neighbours, and to about 0.03 electron. In our tests such counts followed large changes of a gradient, but not always those of about 10%.", "Where the asymmetry is near 1, Vzz's sign and axis say little.", "The remaining notes are on the crystal's structure and ground state.", "The crystal's relaxation moved far from the starting structure.", "At its size, the gap in r²SCAN+rVV10 is typically 20 to 40% too narrow, by our tests, and can be under half the real one."]}, "run_times": {"this_property": ["r²SCAN+rVV10 single point with electric field gradients (18 atoms, 96 k-points): 20 s on 16 vCPUs (AMD EPYC).", "r²SCAN+rVV10 single point (18 atoms, 96 k-points): 28 s on 16 vCPUs (AMD EPYC).", "Together these used 13 vCPU-minutes."]}}